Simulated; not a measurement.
{"formula": "KLiLa2Br8", "space_group": "P2/m", "property": "band gap", "method": {"name": "HSE06, without phonons or spin–orbit coupling, but for the values that name the coupling", "program": "dft"}, "notes": ["The change that spin–orbit coupling makes to the gap is from HSE06 made self-consistent with it."], "values": {"band_gap_eV": 4.65, "gap_type": "direct", "valence_top_at": "Γ", "conduction_bottom_at": "Γ", "least_direct_gap_eV": 4.65, "band_gap_with_spin_orbit_eV": 4.52, "least_direct_gap_with_spin_orbit_eV": 4.52}, "structure": {"cell": {"a": 6.681, "b": 9.039, "c": 6.949, "beta": 93.42}, "sites": [["K", "1a", 0, 0, 0], ["Li", "1b", 0, 0.5, 0], ["La", "2l", 0.5, 0.2584, 0.5], ["Br", "2m", 0.2644, 0, 0.6334], ["Br", "2n", 0.2551, 0.5, 0.6575], ["Br", "4o", 0.2416, 0.2832, 0.1541]], "relaxed_in": "r²SCAN+rVV10", "starting_structure": "a calculated one from the Alexandria database"}, "ground_state": {"method": "r²SCAN+rVV10", "program": "dft", "energy_above_hull_meV_per_atom": 110, "band_gap_eV": 3.93, "magnetic_order": "none"}, "notes_on_the_results": {"on_the_method": {"known_error": "In our tests on ten ionic halides to which it gave 4 to 6 eV, HSE06 was 1.1 to 2.6 eV narrower than the measured band gap."}}, "run_times": {"this_property": ["HSE06 single point with band energies, 2 runs (12 atoms): 15 s (8 k-points, bands at 6 k-points) and 17 s (12 k-points, bands at 8 k-points) on 16 vCPUs (Intel Xeon).", "r²SCAN+SOC single point with band energies (12 atoms, 16 k-points, with a search for the band edges over many further k-points): 12 s on 16 vCPUs (Intel Xeon).", "HSE06+SOC single point with band energies (12 atoms, 8 k-points, bands at 1 k-point): 52 s on 16 vCPUs (Intel Xeon).", "r²SCAN single point, 2 runs (12 atoms): 17 s (24 k-points) and 42 s (96 k-points) on 4 vCPUs (Intel Xeon).", "r²SCAN single point with band energies (12 atoms, 24 k-points, bands at 81 k-points): 7 s on 16 vCPUs (AMD EPYC).", "r²SCAN single point with band energies (12 atoms, 24 k-points, bands at 26 k-points): 35 s on 4 vCPUs (Intel Xeon).", "Together these used 34 vCPU-minutes."]}}